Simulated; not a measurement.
{"formula": "Mg5TeSe4", "space_group": "P3m1", "property": "piezoelectric response", "method": {"name": "r²SCAN+rVV10, from the Berry phases and stresses of strained cells, the Born charges and the vibrations at Γ, at 0 K, with the response to a field in r²SCAN", "program": "dft", "known_error": "In our tests of r²SCAN on three crystals like wurtzite, d₃₃ was 2 to 20% from the measured one, and a soft crystal's coefficients, or those whose electrons' and atoms' parts largely cancel, can be much further off."}, "notes": ["The coefficients are the independent ones of one domain, in Voigt's notation, with x along a and y in the plane of a and b. e is for a held strain, and d for a free crystal.", "The values leave out spin–orbit coupling.", "The remaining notes are on the crystal's structure and ground state.", "The gap in r²SCAN+rVV10 is typically 20 to 30% too narrow, by our tests.", "With spin–orbit coupling a gap in r²SCAN+rVV10 is usually too narrow, so it needn't be nearer the real one than the gap without."], "caution": "Some of these results are doubtful; see the notes after them.", "structure": {"cell": {"a": 4.278, "c": 34.588}, "sites": [["Mg", "1a", 0, 0, 0], ["Mg", "1a", 0, 0, 0.1933], ["Mg", "1a", 0, 0, 0.3869], ["Mg", "1a", 0, 0, 0.5804], ["Mg", "1a", 0, 0, 0.7903], ["Mg", "1b", "1/3", "2/3", 0.0966], ["Mg", "1b", "1/3", "2/3", 0.2901], ["Mg", "1b", "1/3", "2/3", 0.4837], ["Mg", "1b", "1/3", "2/3", 0.6772], ["Mg", "1b", "1/3", "2/3", 0.8869], ["Te", "1a", 0, 0, 0.7096], ["Te", "1a", 0, 0, 0.9193], ["Se", "1a", 0, 0, 0.119], ["Se", "1a", 0, 0, 0.3125], ["Se", "1a", 0, 0, 0.5061], ["Se", "1b", "1/3", "2/3", 0.0222], ["Se", "1b", "1/3", "2/3", 0.2158], ["Se", "1b", "1/3", "2/3", 0.4093], ["Se", "1b", "1/3", "2/3", 0.6029], ["Se", "1b", "1/3", "2/3", 0.8126]], "relaxed_in": "r²SCAN+rVV10", "starting_structure": "a calculated one from the Alexandria database"}, "values": {"largest_longitudinal_e_C_per_m2": 0.47, "largest_longitudinal_d_pC_per_N": 11.3, "largest_shear_d_pC_per_N": 15.4, "size_of_hydrostatic_d_pC_per_N": 1.1, "largest_longitudinal_g_mV_m_per_N": 157, "largest_thickness_coupling_k2_percent": 4.6, "largest_shear_thickness_coupling_k2_percent": 6.5, "largest_clamped_film_e31f_C_per_m2": 0.4, "largest_harvesting_figure_GPa": 2.4, "e_C_per_m2": {"e15": 0.15, "e22": -0.03, "e31": 0.18, "e33": -0.47}, "d_pC_per_N": {"d15": 10.6, "d22": -1.0, "d31": 5.1, "d33": -11.3}, "elastic_constants_GPa": {"C11": 70.7, "C12": 39.6, "C13": 33.8, "C33": 72.8, "C44": 13.9, "C14": -0.6}}, "ground_state": {"method": "r²SCAN+rVV10", "program": "dft", "energy_above_hull_meV_per_atom": 31, "magnetic_order": "none"}, "notes_on_the_results": {"notes": ["The longitudinal e is largest in size along c, at −0.47 C/m². Of that, +0.41 comes from the electrons with the atoms held, and −0.88 from the atoms' shifts, to which the vibration at 254 cm⁻¹ (82% Mg and 13% Se, by kinetic energy) gives −0.74.", "A plate's most nearly longitudinal thickness vibration has a coupling k² of up to 4.6%, with the plate's normal along c. Along it, the static permittivity with the cell held is 7.3, and the stiffness against stretching is 73 GPa. A shear thickness vibration's k² is up to 6.5%, with the normal along (x, y, z) = (0.00, −0.55, 0.84).", "In a film that its substrate holds in the plane, the transverse coefficient e₃₁,f, which is the charge on its faces for a stretch in the plane, is up to 0.40 C/m² in size, with the film's normal along c. The harvesting figure e₃₁,f²/ε is up to 2.4 GPa, with the normal along any direction 1° from c, where the film's relative permittivity is 7.6.", "In size, the largest longitudinal d is 11.3 pC/N, along c. The largest voltage coefficient g of a plate with electrodes on its faces, which is d over the free crystal's permittivity, both along its normal, is 157 mV m/N, along c. The largest shear coefficient of any cut is 15.4 pC/N in size, with the field along (x, y, z) = (0.00, −0.53, 0.85), and the shear in a plane that contains the field. The hydrostatic coefficient, which is the polarisation that an equal pressure on all sides gives, is 1.1 pC/N in size. For a field along the polar axis, in whichever sense gives the larger result, the least of the three principal strain coefficients is −5.1 pC/N.", "The lowest vibration at Γ, at 19 cm⁻¹, is too near zero to tell whether the crystal would distort."]}, "run_times": {"this_property": ["r²SCAN+rVV10 finite-difference Γ-point phonons with their ground state (20 atoms, 49 k-points): 21 min on 16 vCPUs (AMD EPYC).", "r²SCAN DFPT permittivity and Born charges with their ground state (20 atoms, 49 k-points, 196-point k-mesh for the field's response in a reduced basis): 8.4 min on 16 vCPUs (AMD EPYC).", "r²SCAN+rVV10 single point with Berry-phase polarisation (20 atoms, 36 k-points): 52 s on 4 vCPUs (AMD EPYC).", "r²SCAN+rVV10 single point with Berry-phase polarisation, 4 runs (20 atoms, 36 k-points): 66 to 90 s each on 16 vCPUs, summing to 5.2 min.", "Together these used 9.2 vCPU-hours."]}}